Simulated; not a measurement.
{"formula": "GaAlAs2", "space_group": "R3m", "property": "effective masses", "method": {"name": "r²SCAN without spin–orbit coupling or phonons, as the bare bands' conductivity masses, averaged over each edge's carriers at 300 K", "program": "The DFT code and BoltzTraP2 26.3.1", "known_error": "In our tests against HSE06 with spin–orbit coupling, r²SCAN's mean masses were 8% off for the electrons of 12 semiconductors and 13% off for the holes of nine, which were mostly too light."}, "notes": ["A carrier's mass is the harmonic mean over directions.", "The distance to the next band is the least at one k-point, among the states within 0.1 eV of the edge.", "Spin–orbit coupling splits a degenerate valence top, and can make the holes' density-of-states mass lighter.", "The remaining notes are on the crystal's structure and ground state.", "The gap in r²SCAN is typically 20 to 30% too narrow, by our tests."], "values": {"electron_mass_mₑ": 0.1, "electron_masses_by_direction_mₑ": {"in the ab plane": 0.085, "along c": 0.15}, "electron_density_of_states_mass_mₑ": 0.097, "effective_density_of_conduction_states_at_300_K_per_cm3": 7.6e+17, "conduction_bottom_at": "Γ", "distance_to_the_next_conduction_band_eV": 1.07, "hole_mass_mₑ": 0.44, "hole_masses_by_direction_mₑ": {"in the ab plane": 0.39, "along c": 0.59}, "hole_density_of_states_mass_mₑ": 1.3, "effective_density_of_valence_states_at_300_K_per_cm3": 3.9e+19, "valence_top_at": "Γ", "distance_to_the_next_valence_band_eV": 0.0}, "structure": {"cell": {"a": 4.012, "c": 19.652}, "sites": [["Ga", "3a", 0, 0, 0], ["Al", "3a", 0, 0, 0.4995], ["As", "3a", 0, 0, 0.125], ["As", "3a", 0, 0, 0.6247]], "relaxed_in": "r²SCAN", "starting_structure": "a calculated one from the Materials Project"}, "ground_state": {"method": "r²SCAN", "program": "dft", "energy_above_hull_meV_per_atom": 3, "magnetic_order": "none"}, "notes_on_the_results": {"notes": ["Two bands meet at the valence top."]}, "run_times": {"this_property": ["r²SCAN single point with band energies, 6 runs (4 atoms, 108 k-points): from 6 s (bands at 58 k-points) to 12 s (bands at 320 k-points) on 4 vCPUs (AMD EPYC), summing to 59 s.", "BoltzTraP2, band interpolation and Boltzmann transport (4 atoms, 5 bands, 766 irreducible k-points): 29 s on 4 vCPUs (AMD EPYC).", "Together these used 5.9 vCPU-minutes."]}}